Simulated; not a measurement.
{"formula": "Ba4LaRu3O12", "space_group": "C2/m", "property": "magnetic ground state among collinear orders", "method": {"name": "r²SCAN", "program": "dft", "known_error": "On insulators without a U in our tests, it told rightly whether a magnet has a net moment or is an antiferromagnet in 124 of 135, missed measured ordered moments by 0.4 μB on average, and gave an order to 9 of 22 that really have none. Its competing phases and elements may have used one too. Put on one zero, their energies agreed within 0.13 meV per atom in nine of ten, but about one magnetic run in fifty ended in another state."}, "notes": ["The moments are spins alone, and a site's is that within a sphere whose radius is about 0.4 of its atom's shortest bond. That holds only a third to three quarters of a 4d or 5d ion's spin.", "A label such as Ru1 counts that element's sites, in the structure's order."], "caution": "Some of these results are doubtful; see the notes after them.", "values": {"magnetic_order": "antiferromagnetic", "kind_of_order_is_decided_in_this_method": true, "net_moment_μB_per_formula_unit": 0.0, "site_moments_μB": {"Ru1": [0.64, -0.64], "Ru2": [1.31, -1.31, 1.27, -1.27], "O1": [0.12, -0.12], "O2": [0.11, -0.11, 0.05, -0.05], "O3": [0.12, -0.12], "O4": [0.06, -0.06]}, "list_of_orders": [{"order": "the ground state's order (spins opposed in half of the Ru1–Ru2 pairs at 2.52 Å, all of the Ru1–Ru1 pairs at 5.94 Å, 4/5 of the Ru2–Ru2 pairs at 5.94 Å, none of the Ru1–Ru1 pairs at 5.97 Å and none of the Ru2–Ru2 pairs at 5.97 Å)", "energy_meV_per_magnetic_atom": -41}, {"order": "spins opposed in half of the Ru1–Ru2 pairs at 2.52 Å, none of the Ru1–Ru1 pairs at 5.94 Å, 1/5 of the Ru2–Ru2 pairs at 5.94 Å, none of the Ru1–Ru1 pairs at 5.97 Å and none of the Ru2–Ru2 pairs at 5.97 Å", "energy_meV_per_magnetic_atom": -38}, {"order": "spins opposed in half of the Ru1–Ru2 pairs at 2.52 Å, all of the Ru1–Ru1 pairs at 5.94 Å, all of the Ru2–Ru2 pairs at 5.94 Å, none of the Ru1–Ru1 pairs at 5.97 Å and none of the Ru2–Ru2 pairs at 5.97 Å", "energy_meV_per_magnetic_atom": -37}, {"order": "spins opposed in all of the Ru1–Ru2 pairs at 2.52 Å, all of the Ru1–Ru1 pairs at 5.94 Å, 4/5 of the Ru2–Ru2 pairs at 5.94 Å, none of the Ru1–Ru1 pairs at 5.97 Å and none of the Ru2–Ru2 pairs at 5.97 Å", "energy_meV_per_magnetic_atom": -2.9}, {"order": "spins opposed in all of the Ru1–Ru2 pairs at 2.52 Å, none of the Ru1–Ru1 pairs at 5.94 Å, none of the Ru2–Ru2 pairs at 5.94 Å, none of the Ru1–Ru1 pairs at 5.97 Å and none of the Ru2–Ru2 pairs at 5.97 Å", "energy_meV_per_magnetic_atom": 0}]}, "structure": {"cell": {"a": 10.269, "b": 5.965, "c": 10.655, "beta": 111.03}, "sites": [["Ba", "4i", 0.1314, 0, 0.3952], ["Ba", "4i", 0.2716, 0, 0.837], ["La", "2a", 0, 0, 0], ["Ru", "2d", 0, 0.5, 0.5], ["Ru", "4i", 0.4276, 0, 0.2462], ["O", "4i", 0.2438, 0, 0.1132], ["O", "4i", 0.3773, 0, 0.6069], ["O", "8j", 0.0113, 0.2668, 0.8435], ["O", "8j", 0.1183, 0.2689, 0.6342]], "relaxed_in": "r²SCAN", "starting_structure": "a calculated one from the Materials Project"}, "ground_state": {"method": "r²SCAN", "program": "dft", "energy_above_hull_meV_per_atom": 3}, "notes_on_the_results": {"notes": ["By their coarse meshes of k-points, the list's energies can be several meV off.", "Spins are opposed in half of the Ru1–Ru2 pairs at 2.53 Å.", "This is the lowest state found from 17 collinear starts. The list's distances and energies, per Ru, are from rougher runs with fewer k-points, on the structure relaxed from parallel spins. With the two compared states relaxed and with the full k-points, this state lies 47 meV per Ru below the state that parallel spins led to. Some spins of a parallel start turned over by themselves, so there is no relaxed parallel state to compare with. The list leaves out further states, from −31 up.", "In its magnetic order, a distortion shifts atoms by up to 0.02 Å, which is averaged out in the structure that is given.", "Without a U, the gap in r²SCAN of a compound with moments on an open d shell can be several times too narrow.", "The ground state leaves out spin–orbit coupling, which is strong on Ru, and can change or remove the moments, and with them the order and any gap."]}}